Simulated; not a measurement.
{"fragment": "(CH3)3CNH2", "formula": "C4H11N", "face": "Pt(111)", "about": "Part of a network of reactions for the thermal atomic layer deposition of Pt on itself. The slab was cut from the crystal at rev-vdW-DF2's lattice (a = 3.954 Å), and is 6.8 Å thick, with its lowest 50% of atoms held. In rev-vdW-DF2's tests of this slab with Cl, CO and an adatom, a finer k-mesh than the energies' moved an energy of adsorption by up to 0.02 eV (1.5%), a wider cell (where the site was the same) by 0.03 eV (1.7%), and more held layers by 0.04 eV (2.7%), where the percentages are of those energies' mean size.", "method": "Plane-wave PAW DFT. rev-vdW-DF2 made the structures and vibrations, from starts that learned potentials proposed, and r²SCAN+rVV10, optB88-vdW and RPBE are single points on those structures. optB88-vdW is close kin to rev-vdW-DF2, so their agreement shows little, and RPBE has no dispersion, so it binds large fragments too weakly. A star marks what is adsorbed. Each fragment is alone in its cell on a clean face, where a film that grows is crowded and rough. Energies are electronic, with no zero-point energy unless they say so. The slab is Pt76, with its lowest 38 atoms held, in a cell of 1.29 nm² by 25 Å, with a dipole correction. Its k-mesh is 2×2 shifted for structures and 3×3 shifted for energies, which are extrapolated from a Gaussian smearing of 0.2 eV. Each energy had a search for lower electronic states. rev-vdW-DF2's also tested for a magnet, and the other methods have spin only where it found one. Free molecules and solids were relaxed in rev-vdW-DF2 too, in cells and meshes of their own, and each method has one cutoff for them and the slab. Atoms count as bonded within 1.22 times the sum of their covalent radii plus 0.1 Å, and hollows of different stacking aren't told apart. Wavenumbers are with the slab held still, so by the reduced mass the stretch of a bond to one of its atoms is too low, by up to about half where that atom is much the lighter.", "search": "The learned potential PET-MAD relaxed 112 starts, which were made by docking it at random sites. It then tried 96 changes to the lowest. Another learned potential relaxed 144 more starts. DFT relaxed 1 of the proposed structures.", "known_errors": ["Against 9 binding energies of H, O and small molecules on Ru, Rh and Ir, derived from measurements, the mean absolute error was 0.33 eV (29% of the mean size) in rev-vdW-DF2, 0.49 (43%) in r²SCAN+rVV10, 0.33 (29%) in optB88-vdW and 0.29 (25%) in RPBE. In rev-vdW-DF2, all of them were too strong. RPBE's error is mostly that of NH₃ and two alkanes, which it binds too weakly or not at all. In rev-vdW-DF2, 7 differences between them of over 0.2 eV (0.61 on average) were 25% off, and 100% had the right sign. So rev-vdW-DF2 missed our pass mark (0.2 eV and 25%, with differences under 50% off and 85% right in sign). Trends between faces are barely tested. No measured case had a halogen, a precursor or a large ligand, or was on Mo or a compound.", "A random 75 early fragments were searched again, about three times as hard and from another seed. In rev-vdW-DF2 that found a state over 0.1 eV lower (3% of a mean formation energy) in 6 of them, by at most 0.8 eV. The larger ones among them had had about 50 to 65 starts on PET-MAD, where later ones have 112."], "adsorption_energy_eV": {"reaction": "(CH3)3CNH2(g) → (CH3)3CNH2*", "rev-vdW-DF2": -1.56, "r²SCAN+rVV10": -1.82, "optB88-vdW": -1.61, "RPBE": -0.41, "range": "1.41 eV, 104% of their mean size (0.26 eV without RPBE)", "signs": "agree"}, "formation_energy_eV": {"reaction": "4 CH4(g) + NH3(g) → (CH3)3CNH2* + 4 H2(g)", "rev-vdW-DF2": 1.04, "r²SCAN+rVV10": 1.11, "optB88-vdW": 0.99, "RPBE": 2.91, "range": "1.92 eV, 127% of their mean size (0.12 eV without RPBE)", "signs": "agree"}, "desorption": {"about": "Whole, by detailed balance with an ideal gas, assuming that every collision sticks with no barrier, on 15 sites a nm². It may react sooner. The adsorbate's atoms vibrate harmonically on a rigid slab, with imaginary modes and those under 50 cm⁻¹ raised to that, which understates the entropy of what is loosely bound.", "°C": [200, 300, 400], "rev-vdW-DF2_zero_point_change_on_adsorbing_eV": 0.05, "free_energy_of_adsorption_at_10_Pa_eV": {"rev-vdW-DF2": [-0.23, 0.03, 0.29], "r²SCAN+rVV10": [-0.5, -0.23, 0.03], "optB88-vdW": [-0.28, -0.02, 0.24]}, "log10_rate_constant_per_s": {"rev-vdW-DF2": [1.5, 4.2, 6.1], "r²SCAN+rVV10": [-1.3, 1.9, 4.1], "optB88-vdW": [1.0, 3.8, 5.7], "range": [2.8, 2.3, 2.0]}, "unbound_at_this_structure_or_too_weakly_bound_for_a_rate_in": ["RPBE"]}, "in_rev-vdW-DF2": {"bonded": "N to 1 Pt", "bonds_to_the_slab_Å": {"N14–Pt(s)": [2.14]}, "own_bonds_Å": {"C1–C5": 1.52, "C5–C6": 1.54, "C5–C10": 1.52, "C5–N14": 1.51}, "bader_charge_e": 0.3, "bader_charges_e": {"C1": 0.01, "C5": 0.3, "C6": 0.02, "C10": 0.01, "N14": -0.9}, "work_function_eV": {"clean": 5.95, "with_it": 4.72}, "d_band_centre_of_the_bonded_atoms_when_clean_eV": -2.18, "largest_move_of_a_slab_atom_Å": 0.15, "wavenumbers_cm-1": "30 54 57 107 141 203 226 271 283 327 362 400 437 551 667 729 853 907 918 932 991 1005 1106 1108 1163 1233 1297 1347 1348 1376 1399 1410 1412 1432 1447 1453 1550 2839 2844 2936 2965 2968 3003 3016 3016 3024 3274 3335", "structure_Å": "C1 0.00 0.00 3.28; H2 0.61 0.08 2.36; H3 0.67 0.16 4.14; H4 -0.75 0.81 3.26; C5 -0.66 -1.37 3.37; C6 -1.47 -1.48 4.67; H7 -0.80 -1.38 5.54; H8 -1.97 -2.46 4.75; H9 -2.23 -0.69 4.74; C10 0.37 -2.50 3.29; H11 1.06 -2.43 4.14; H12 0.97 -2.42 2.36; H13 -0.11 -3.49 3.30; N14 -1.66 -1.53 2.25; H15 -2.14 -2.43 2.36; H16 -2.39 -0.81 2.36; Pt(s) -1.31 -1.47 0.14"}, "run_times": ["a search for a fragment's poses with the learned potential PET-MAD (92 atoms): 523 s on 16 vCPUs (Intel Xeon).", "relaxations with a learned potential, and not DFT (92 atoms): 27 s on one shared H100.", "rev-vdW-DF2 relaxation of a slab, 2 runs (76 to 92 atoms): 85 to 252 s each on 16 vCPUs (Intel Xeon).", "rev-vdW-DF2 single point on a slab, with a search for lower electronic states, 3 runs (76 to 92 atoms): 26 to 554 s each on 16 vCPUs (AMD EPYC).", "r²SCAN+rVV10 single point on a slab, with a search for lower electronic states, 2 runs (76 to 92 atoms): 201 to 748 s each on 16 vCPUs (AMD EPYC, Intel Xeon).", "optB88-vdW single point on a slab, with a search for lower electronic states, 2 runs (76 to 92 atoms): 99 to 106 s each on 16 vCPUs (AMD EPYC).", "RPBE single point on a slab, with a search for lower electronic states, 2 runs (76 to 92 atoms): 88 to 134 s each on 16 vCPUs (Intel Xeon).", "rev-vdW-DF2 force constants of an adsorbate by finite differences in the DFT code, 3 runs (92 atoms): 832 to 1,474 s each on 16 vCPUs (AMD EPYC, Intel Xeon)."]}